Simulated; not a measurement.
{"formula": "SrCaMnTiO6", "space_group": "P2_1", "property": "magnetic ordering temperature, exchange couplings and magnons", "method": {"name": "r²SCAN+U (U = 1.7 eV on Mn and 1.4 eV on Ti) fit to collinear orders' energies, with a classical Monte Carlo", "program": "The DFT code and UppASD 6.0.2", "known_error": "On oxides and fluorides with a U it was mostly too low, and came within a quarter of the measured ordering temperature for 7 of 9 in our first test but only 1 of 11 in a second, where it gave 0.1 to 2 times the measured one, and it was far too high for a ferromagnetic iodide."}, "notes": ["These values belong to the calculated collinear order, which may well not be the real one, and another order would have others.", "The couplings are from the energies of collinear orders, with the relaxed crystal held. 21 runs were made, in cells of up to 40 atoms. The k-meshes have 18 to 36 points.", "The model leaves out anisotropy, which can hold a collinear order against a small gain.", "The Curie–Weiss temperature is much rougher than an ordering temperature, and can have the wrong sign where couplings compete.", "A coupling's neighbours are the number of such pairs that an atom of its first site has, on average.", "With the same couplings, quantum spins S would have mean-field and Curie–Weiss temperatures (S + 1)/S times as large as these classical ones.", "With a U the couplings and magnons may still be too strong. Classical spins order too low, which can hide that in the temperature.", "The remaining notes are on the crystal's structure and ground state.", "In our tests on oxides, the gap in r²SCAN with a U missed measured ones by 0.5 eV on average, and was about as often too wide as too narrow.", "r²SCAN+U can choose the wrong magnetic order, or give one to a crystal that really has none."], "caution": "Some of these results are doubtful; see the notes after them.", "values": {"neel_temperature_K": null, "mean_field_temperature_K": null, "curie_weiss_temperature_K": -87, "model_keeps_the_order": false, "magnon_bandwidth_meV": null, "mean_spins_with_what_they_induce_μB": {"Mn": 3.0}, "chief_couplings": [{"pair": "Mn–Mn", "distance_Å": 5.35, "neighbours": 4, "spins": "half opposed", "J_meV": -1.84}, {"pair": "Mn–Mn", "distance_Å": 5.4, "neighbours": 4, "spins": "opposed", "J_meV": -1.8}, {"pair": "Mn–Mn", "distance_Å": 5.43, "neighbours": 2, "spins": "half opposed", "J_meV": -1.69}, {"pair": "Mn–Mn", "distance_Å": 5.45, "neighbours": 2, "spins": "half opposed", "J_meV": -1.56}, {"pair": "Mn–Mn", "distance_Å": 7.63, "neighbours": 2, "spins": "parallel", "J_meV": -0.5}, {"pair": "Mn–Mn", "distance_Å": 7.63, "neighbours": 2, "spins": "parallel", "J_meV": -0.23}]}, "structure": {"cell": {"a": 5.402, "b": 5.393, "c": 7.624, "beta": 90.04}, "sites": [["Sr", "2a", 0.2471, 0, 0.0005], ["Ca", "2a", 0.2523, 0.9666, 0.4998], ["Mn", "2a", 0.2484, 0.4877, 0.2539], ["Ti", "2a", 0.2484, 0.4871, 0.745], ["O", "2a", 0.0177, 0.7631, 0.7679], ["O", "2a", 0.0239, 0.7562, 0.2323], ["O", "2a", 0.1925, 0.4976, 0.4963], ["O", "2a", 0.2898, 0.4872, 0.0034], ["O", "2a", 0.474, 0.2203, 0.2827], ["O", "2a", 0.4827, 0.2139, 0.7172]], "relaxed_in": "r²SCAN+U (U = 1.7 eV on Mn and 1.4 eV on Ti)", "starting_structure": "a calculated one from the Materials Project"}, "ground_state": {"method": "r²SCAN+U", "program": "dft", "energy_above_hull_meV_per_atom": 12, "magnetic_order": "antiferromagnetic"}, "notes_on_the_results": {"notes": ["They are fitted to E = −Σ J e·e over pairs of unit vectors, so a positive J favours parallel spins. There are 10 couplings, out to 9.3 Å, which take in those of longer bonds. Of the couplings, 2 are too small to tell from none, and taken as none. The fit has no separate term for one bond within that reach. The fit misses the energies by 0.09 meV per spin, where those energies span 15 meV per spin. One of the orders lies 0.55 meV per spin below the calculated order.", "All of one atom's couplings add up to: Mn +5.75 meV. In such a sum each counts as positive where it favours this order. In the model, parallel spins lie 14 meV per spin above this order, with the structure held.", "Cooled in UppASD, the model ends in another collinear order, 0.45 meV per spin below this order. That gain is 13.6% of the cooled state's energy. In that state the Mn–Mn pairs at 5.43 Å that are opposed in this order have a mean cosine of +1.00, and the Mn–Mn pairs at 5.43 Å that are parallel in this order have a mean cosine of −1.00.", "In a classical Monte Carlo (UppASD) the cooled state orders at 9.9 K, against 26 K in mean field. Since that state isn't the collinear order that was calculated, neither of its temperatures is given as a value."]}, "run_times": {"this_property": ["r²SCAN+U single point, 20 runs (spin-polarised): from 14 s (20 atoms, 36 k-points) to 50 s (40 atoms, 3×3×3 k-mesh) on 16 vCPUs (AMD EPYC), summing to 9.7 min.", "r²SCAN+U single point (20 atoms, 36 k-points, spin-polarised): 29 s on 4 vCPUs (AMD EPYC).", "UppASD, classical Heisenberg Monte Carlo temperature scan with the model's ground state (4 spins and 32 couplings per cell, supercells of some thousands of spins): 21 s on 16 vCPUs (Intel Xeon).", "Together these used 2.7 vCPU-hours."]}}